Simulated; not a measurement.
{"formula": "Hf2ZrCo", "space_group": "Cmcm", "property": "relaxed structure and formation energy", "method": {"name": "r²SCAN", "program": "dft", "known_error": "On magnetic metals in our tests, it missed measured formation enthalpies by 0.08 eV per atom and volumes by 2% on average. Its competing phases and elements may have used any of our builds. Put on one zero, their energies agreed within 0.13 meV per atom in nine of ten, but about one magnetic run in fifty ended in another state."}, "notes": ["A learned potential took the relaxation's first steps, and DFT finished it. No distortion of lower symmetry was looked for, except any that an order of spins or orbitals brings, so the crystal may be unstable against one.", "The values with spin–orbit coupling rest on a further run, with no atom moved and the spins started along c. All the others leave it out.", "The hull is built from a list of measured and predicted phases of these elements, in the same method. Most of those were relaxed by a learned potential and then loosely by DFT, which in a few left the potential's cell as it was.", "In our tests the cohesive energies of 22 transition metals missed by 0.4 eV per atom on average, and a compound carries its elements' errors in proportion.", "The states at the Fermi level are averaged over about 0.1 eV.", "The formation energy is relative to hcp Hf, ω-Zr (lower in r²SCAN than its usual form) and ferromagnetic fcc Co (lower in r²SCAN than its usual form).", "Our list of phases has no other structure of this formula, so none was compared.", "r²SCAN puts the magnetic metals Cr, Fe and Co too low in energy beside many of their compounds, so one that has been made can seem unstable, most of all where that element is among its competing phases. In our tests, the formation energies of CoSb, Co₂P, Zr₂Co, HfCo₂, FeGe, FeSi and Cr₃Si lay about 0.1 to 0.2 eV per atom above measured ones, but those of Pt's alloys with Cr or Fe (CrPt₃, FePt, FePt₃ and Fe₃Pt) lay about as far below."], "caution": "Some of these results are doubtful; see the notes after them.", "structure": {"cell": {"a": 3.233, "b": 10.943, "c": 8.804}, "sites": [["Hf", "8f", 0, 0.1363, 0.0589], ["Zr", "4c", 0, 0.4263, 0.25], ["Co", "4c", 0, 0.7333, 0.25]], "relaxed_in": "r²SCAN", "before_relaxation": {"source": "a calculated one from the Alexandria database", "space_group": "Cmcm", "cell": {"a": 3.278, "b": 10.922, "c": 8.699}, "sites": [["Hf", "8f", 0, 0.137, 0.0587], ["Zr", "4c", 0, 0.4272, 0.25], ["Co", "4c", 0, 0.7283, 0.25]]}}, "values": {"formation_energy_eV_per_atom": -0.15, "energy_above_hull_meV_per_atom": 68, "cohesive_energy_eV_per_atom": 5.93, "band_gap_eV": 0.0, "states_at_fermi_level_per_eV_per_atom": 1.1, "unenhanced_sommerfeld_coefficient_mJ_per_K2_per_mol_of_atoms": 2.58, "density_g_per_cm3": 10.82, "volume_Å3_per_atom": 19.46, "magnetic_order": "antiferromagnetic", "kind_of_order_is_decided_in_this_method": true, "net_moment_μB_per_formula_unit": 0.0, "formation_energy_with_spin_orbit_eV_per_atom": -0.156, "band_gap_with_spin_orbit_eV": 0.0, "states_at_fermi_level_with_spin_orbit_per_eV_per_atom": 1.1, "dimensions_of_bonding": 3, "is_polar": false, "nearest_neighbours_Å": {"Hf–Co": 2.56, "Zr–Co": 2.66}, "neighbours": {"Hf": "3 Co (2 at 2.56 and 1 at 3.07 Å, the nearest two 78° apart), 6 Hf at 3.14 to 3.37 Å and 4 Zr (2 at 3.24 and 2 at 3.27 Å)", "Zr": "3 Co (2 at 2.66 and 1 at 3.36 Å, the nearest two 75° apart), 2 Zr at 3.23 Å and 8 Hf (4 at 3.24 and 4 at 3.27 Å)", "Co": "6 Hf (4 at 2.56 and 2 at 3.07 Å), 3 Zr (2 at 2.66 and 1 at 3.36 Å) and 2 Co at 3.23 Å"}, "lowest_mixture_of_other_formulas": [{"formula": "HfCo", "space_group": "Pm-3m", "share_of_atoms": 0.5, "formation_energy_eV_per_atom": -0.412, "structure_is_from": "the Materials Project"}, {"formula": "HfZr2", "space_group": "P6/mmm", "share_of_atoms": 0.375, "formation_energy_eV_per_atom": -0.03, "structure_is_from": "OQMD"}, {"formula": "Hf", "share_of_atoms": 0.125}], "energy_above_that_mixture_meV_per_atom": 68}, "notes_on_the_results": {"notes": ["The relaxed crystal is itself among the listed phases, one from Alexandria.", "DFT often gives a metal weak moments that the real one lacks, so this one's may not be real."]}, "run_times": {"relaxation_and_ground_state": ["The learned potential PET-OMat, first guess at the structure, which DFT may not use (8 atoms): 10 s on 4 vCPUs (AMD EPYC).", "r²SCAN single point, 9 runs (8 atoms): from 13 s (80 k-points, spin-polarised) to 1.8 min (288 k-points, spin-polarised, light settings) on 4 vCPUs, summing to 6.8 min.", "r²SCAN single point, 8 runs (16 atoms, spin-polarised): from 24 s (144 k-points, light settings) to 61 s (162 k-points, light settings) on 16 vCPUs, summing to 5.6 min.", "r²SCAN relaxation, 2 runs (spin-polarised, 7 steps): 18 s (8 atoms, 288 k-points) and 86 s (16 atoms, 324 k-points) on 16 vCPUs (AMD EPYC).", "r²SCAN relaxation, 3 runs (8 atoms, 288 k-points, spin-polarised): from 3.4 min (9 steps) to 4.3 min (7 steps) on 4 vCPUs, summing to 12 min.", "r²SCAN single point with band energies (16 atoms, 324 k-points, bands at 165 k-points, spin-polarised): 19 min on 4 vCPUs (AMD EPYC 7R43).", "r²SCAN single point with density of states (16 atoms, 72 k-points, 576-point k-mesh for the density of states, spin-polarised): 37 s on 16 vCPUs (AMD EPYC).", "r²SCAN+SOC single point with density of states (16 atoms, 72 k-points, 576-point k-mesh for the density of states): 2.0 min on 16 vCPUs (AMD EPYC).", "Together these used 5.2 vCPU-hours."]}}